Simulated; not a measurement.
{"formula": "BeGa2S4", "space_group": "I-42m", "property": "Bader charges", "method": {"name": "r²SCAN, with Bader's analysis of the density", "program": "our DFT code", "known_error": "In our tests on over 100 crystals, our DFT code's and VASP's mean charges of an element differed by 0.01 e in the median, and by about 0.3 e at most, in perchlorates, where our DFT code's match a calculation with all the electrons."}, "notes": ["A Bader charge is not an oxidation state: in a salt it's usually smaller, and in an alloy it also counts how the atoms share the space.", "Our own script averages the atoms' charges, and gives any maximum of the density on a bond between two like atoms of a non-metal or metalloid to those atoms.", "The remaining notes are on the crystal's structure and ground state.", "The gap in r²SCAN is typically 20 to 30% too narrow, by our tests."], "values": {"mean_charges_e": {"Be": 1.67, "Ga": 1.33, "S": -1.08}, "mean_basin_volumes_Å3": {"Be": 2.0, "Ga": 12.3, "S": 27.1}}, "structure": {"cell": {"a": 5.174, "c": 10.086}, "sites": [["Be", "2a", 0, 0, 0], ["Ga", "4d", 0, 0.5, 0.25], ["S", "8i", 0.2428, 0.2428, 0.114]], "relaxed_in": "r²SCAN", "starting_structure": "a calculated one, made by putting other elements into a structure from the Materials Project or the Crystallography Open Database and relaxing it with the learned potential PET-OMat"}, "ground_state": {"method": "r²SCAN", "program": "our DFT code", "energy_above_hull_meV_per_atom": 0, "magnetic_order": "none"}, "run_times": {"this_property": ["Our DFT code, r²SCAN single point with Bader charges (7 atoms, 288 k-points): 16 s on 4 vCPUs (Intel Xeon)."]}}